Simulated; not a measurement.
{"formula": "K3Y2PuS6", "space_group": "C2/m", "property": "magnetic ground state among collinear orders", "method": {"name": "r²SCAN+rVV10", "program": "dft", "known_error": "On compounds of Ce, Yb and the actinides in our tests, it told rightly whether a magnet has a net moment or is an antiferromagnet in 29 of 41, and gave moments to 30 of 43 that have no magnetic order."}, "notes": ["The moments are spins alone, and a site's is that within a sphere whose radius is about 0.4 of its atom's shortest bond.", "The values with spin–orbit coupling rest on a further run, with no atom moved and the spins started along c. All the others leave it out. A small change in an actinide's spin doesn't show that the coupling matters little.", "A partly filled 5f shell has several states in r²SCAN, and a calculation can end in one that is up to 0.1 eV per atom above the lowest, with another gap and another ranking of the magnetic orders.", "The moments on plutonium are the spins alone, without the orbital moment, which opposes the spin and is usually as large or larger. The real moments on plutonium, and their order, may be quite different, or they may vanish. With five 5f electrons plutonium's real moment is about 1 μB at most, and with six it is zero, so a larger spin here doesn't mean a larger real moment.", "r²SCAN puts the filled 5f levels of plutonium too high and the empty ones too low, so the real gap may be much wider than r²SCAN's.", "With spin–orbit coupling a gap in r²SCAN+rVV10 is usually too narrow, so it needn't be nearer the real one than the gap without."], "caution": "Some of these results are doubtful; see the notes after them.", "structure": {"cell": {"a": 7.053, "b": 12.169, "c": 7.624, "beta": 107.96}, "sites": [["K", "2a", 0, 0, 0], ["K", "4g", 0, 0.3338, 0], ["Y", "4h", 0, 0.1666, 0.5], ["Pu", "2d", 0, 0.5, 0.5], ["S", "4i", 0.2295, 0, 0.7052], ["S", "8j", 0.2378, 0.331, 0.7049]], "relaxed_in": "r²SCAN+rVV10", "starting_structure": "a calculated one from the Alexandria database"}, "values": {"magnetic_order": "ferromagnetic", "kind_of_order_is_decided_in_this_method": false, "net_moment_μB_per_formula_unit": 5.0, "magnetisation_T": 0.19, "site_moments_μB": {"Pu": 4.72}, "with_spin_orbit": {"sizes_of_spin_moments_μB": {"Pu": 4.55}, "net_spin_moment_μB_per_formula_unit": 4.86}, "without_it_on_the_same_k_points": {"sizes_of_spin_moments_μB": {"Pu": 4.72}, "net_spin_moment_μB_per_formula_unit": 5.0}, "list_of_orders": [{"order": "spins opposed in all of the Pu–Pu pairs at 7.03 Å and none at 7.62 Å", "energy_meV_per_magnetic_atom": -0.4}, {"order": "spins opposed in all of the Pu–Pu pairs at 7.03 Å and all at 7.62 Å", "energy_meV_per_magnetic_atom": -0.3}, {"order": "spins opposed in none of the Pu–Pu pairs at 7.03 Å and all at 7.62 Å", "energy_meV_per_magnetic_atom": -0.1}, {"order": "parallel spins", "energy_meV_per_magnetic_atom": 0}]}, "ground_state": {"method": "r²SCAN+rVV10", "program": "dft", "energy_above_hull_meV_per_atom": 1}, "notes_on_the_results": {"notes": ["By their coarse meshes of k-points, the list's energies can be several meV off.", "The magnetic order is undecided, since the lowest states are too close to rank with confidence. One of them has opposed spins and no net moment, and the values are for another. The spins lie 7.0 Å or more apart and hardly couple, so they would be paramagnetic at all but the lowest temperatures.", "No state is clearly lower than this one, of those found from six collinear starts. The list's distances and energies, per Pu, are from rougher runs with fewer k-points, on the structure relaxed from parallel spins. With the full k-points, and relaxed only where that promised a gain, the best other state (spins opposed in half of the pairs at 7.03 Å and none at 7.62 Å) lies 0.3 meV per Pu lower. That is so slight that parallel spins are shown by convention. The list leaves out further states, from +1.4 up."]}}